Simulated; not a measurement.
{"formula": "Tl3YAs2O6", "space_group": "P-3m1", "property": "effective masses", "method": {"name": "r²SCAN without spin–orbit coupling or phonons, as the bare bands' conductivity masses, averaged over each edge's carriers at 300 K", "program": "The DFT code and BoltzTraP2 26.3.1", "known_error": "Without spin–orbit coupling, masses in compounds of Tl, Pb, Bi, Po or At can be far off, and in our tests on two lead chalcogenides were about four times the measured ones or more."}, "notes": ["A carrier's mass is the harmonic mean over directions.", "The distance to the next band is the least at one k-point, among the states within 0.1 eV of the edge.", "Spin–orbit coupling on its heavy atoms can change the masses markedly.", "The remaining notes are on the crystal's structure and ground state.", "The gap in r²SCAN is typically 20 to 30% too narrow, by our tests.", "With spin–orbit coupling a gap in r²SCAN is usually too narrow, so it needn't be nearer the real one than the gap without."], "structure": {"cell": {"a": 5.931, "c": 7.263}, "sites": [["Tl", "1a", 0, 0, 0], ["Tl", "2d", "1/3", "2/3", 0.3212], ["Y", "1b", 0, 0, 0.5], ["As", "2d", "1/3", "2/3", 0.789], ["O", "6i", 0.1808, 0.8192, 0.6769]], "relaxed_in": "r²SCAN", "starting_structure": "a calculated one from the Alexandria database"}, "values": {"electron_mass_mₑ": 2.8, "electron_masses_by_direction_mₑ": {"in the ab plane": 2.4, "along c": 4.0}, "electron_density_of_states_mass_mₑ": 6.7, "effective_density_of_conduction_states_at_300_K_per_cm3": 4.3e+20, "conduction_bottom_at": "L", "distance_to_the_next_conduction_band_eV": 0.0, "hole_mass_mₑ": 1.2, "hole_masses_by_direction_mₑ": {"in the ab plane": 2.1, "along c": 0.63}, "hole_density_of_states_mass_mₑ": 3.7, "effective_density_of_valence_states_at_300_K_per_cm3": 1.8e+20, "valence_top_at": "M", "distance_to_the_next_valence_band_eV": 0.0}, "ground_state": {"method": "r²SCAN", "program": "dft", "energy_above_hull_meV_per_atom": 13, "magnetic_order": "none"}, "run_times": {"this_property": ["r²SCAN single point with band energies (12 atoms, 4×4×4 k-mesh, bands at 38 k-points): 14 s on 4 vCPUs (Intel Xeon).", "r²SCAN single point with band energies, 5 runs (12 atoms, 4×4×4 k-mesh): from 5 s (bands at 224 k-points) to 17 s (bands at 320 k-points) on 16 vCPUs, summing to 47 s.", "BoltzTraP2, band interpolation and Boltzmann transport (12 atoms, 4 bands, 631 irreducible k-points): 16 s on 4 vCPUs (AMD EPYC).", "Together these used 15 vCPU-minutes."]}}